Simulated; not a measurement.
{"formula": "NaCeS2", "space_group": "R-3m", "property": "magnetic ground state among collinear orders", "method": {"name": "r²SCAN", "program": "dft", "known_error": "On compounds of Ce, Yb and the actinides in our tests, it told rightly whether a magnet has a net moment or is an antiferromagnet in 29 of 41, and gave moments to 30 of 43 that have no magnetic order. Its competing phases and elements may have used any of our builds. Put on one zero, their energies agreed within 0.13 meV per atom in nine of ten, but about one magnetic run in fifty ended in another state."}, "notes": ["The moments are spins alone, and a site's is that within a sphere whose radius is about 0.4 of its atom's shortest bond.", "r²SCAN leaves the 4f electron of trivalent Ce at the Fermi level, which can make an insulator a metal. A partly filled 4f shell has several states in r²SCAN, and a calculation can end in one that is up to 0.1 eV per atom above the lowest.", "The moment on Ce is the spin alone, without the orbital moment, which opposes the spin and is usually larger."], "caution": "Some of these results are doubtful; see the notes after them.", "values": {"magnetic_order": "ferromagnetic", "kind_of_order_is_decided_in_this_method": false, "net_moment_μB_per_formula_unit": 1.0, "magnetisation_T": 0.12, "site_moments_μB": {"Ce": 0.99}, "list_of_orders": [{"order": "parallel spins", "energy_meV_per_magnetic_atom": 0}, {"order": "spins opposed in none of the Ce–Ce pairs at 4.17 Å, all at 7.04 Å and none at 7.22 Å", "energy_meV_per_magnetic_atom": 0.0}, {"order": "spins opposed in 2/3 of the Ce–Ce pairs at 4.17 Å, 1/3 at 7.04 Å and 1/3 at 7.22 Å", "energy_meV_per_magnetic_atom": 0.3}, {"order": "spins opposed in 2/3 of the Ce–Ce pairs at 4.17 Å, 2/3 at 7.04 Å and 1/3 at 7.22 Å", "energy_meV_per_magnetic_atom": 0.4}]}, "structure": {"cell": {"a": 4.17, "c": 19.843}, "sites": [["Na", "3a", 0, 0, 0], ["Ce", "3b", 0, 0, 0.5], ["S", "6c", 0, 0, 0.245]], "relaxed_in": "r²SCAN", "starting_structure": "a calculated one from the Materials Project"}, "ground_state": {"method": "r²SCAN", "program": "dft", "energy_above_hull_meV_per_atom": 0}, "notes_on_the_results": {"notes": ["By their coarse meshes of k-points, the list's energies can be several meV off.", "The lowest orders that were compared lie within 1 meV per magnetic atom of each other, so in this method the crystal would order only below about 10 K, if at all, unless other pairs of spins couple more strongly.", "Learned potentials relaxed some other structures of this formula and put them higher, and DFT didn't calculate them, so one may still be lower.", "The magnetic order is undecided, since the lowest states are too close to rank with confidence. One of them has opposed spins and no net moment, and the values are for another.", "This is the lowest state found from seven collinear starts. The list's distances and energies, per Ce, are from rougher runs with fewer k-points, on the structure relaxed from parallel spins. With the full k-points, and relaxed only where that promised a gain, the best other state lies within 0.1 meV per Ce of it. The gap depends on the order: in r²SCAN and on the same k-points, another state, with opposed spins and no net moment, has a gap that is 0.06 eV wider. The list leaves out further states, from +0.4 up.", "Beside the open 4f shell of trivalent Ce, the gap in r²SCAN usually opens at the 4f levels, and one of this size was typically a third of HSE06's in our tests."]}}